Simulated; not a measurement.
{"formula": "Li2PuI6", "space_group": "P-31m", "property": "Bader charges", "method": {"name": "r²SCAN+rVV10, with Bader's analysis of the density", "program": "our DFT code", "known_error": "In our tests on over 100 crystals, our DFT code's and VASP's mean charges of an element differed by 0.01 e in the median, and by about 0.3 e at most, in perchlorates, where our DFT code's match a calculation with all the electrons."}, "notes": ["A Bader charge is not an oxidation state: in a salt it's usually smaller, and in an alloy it also counts how the atoms share the space.", "Our own script averages the atoms' charges, and gives any maximum of the density on a bond between two like atoms of a non-metal or metalloid to those atoms.", "The values leave out spin–orbit coupling.", "The remaining notes are on the crystal's structure and ground state.", "A partly filled 5f shell has several states in r²SCAN, and a calculation can end in one that is up to 0.1 eV per atom above the lowest, with another gap and another ranking of the magnetic orders.", "r²SCAN puts the filled 5f levels of plutonium too high and the empty ones too low, so the real gap may be much wider than r²SCAN's, as it was by 1.5 to 2 eV in our tests of three dioxides.", "r²SCAN+rVV10 can choose the wrong magnetic order, or give one to a crystal that really has none."], "caution": "The crystal's structure or ground state is in some doubt; see the notes after the results.", "values": {"mean_charges_e": {"Li": 0.91, "Pu": 1.83, "I": -0.61}, "mean_basin_volumes_Å3": {"Li": 4.2, "Pu": 20.8, "I": 48.6}}, "structure": {"cell": {"a": 7.348, "c": 6.873}, "sites": [["Li", "2c", "1/3", "2/3", 0], ["Pu", "1a", 0, 0, 0], ["I", "6k", 0.3347, 0, 0.2491]], "relaxed_in": "r²SCAN+rVV10", "starting_structure": "a calculated one, made by putting other elements into a structure from the Materials Project or the Crystallography Open Database and relaxing it with the learned potential PET-OMat"}, "ground_state": {"method": "r²SCAN+rVV10", "program": "our DFT code", "energy_above_hull_meV_per_atom": 4, "magnetic_order": "antiferromagnetic"}, "notes_on_the_results": {"notes": ["The remaining notes are on the crystal's structure and ground state.", "The ground state's moments on plutonium are the spins alone, without the orbital moments that spin–orbit coupling brings. The real moments on plutonium, and their order, may be quite different, or they may vanish.", "In its magnetic order, a distortion strains the crystal by up to 1.0% and shifts atoms by up to 0.03 Å, which is averaged out in the structure that is given."]}, "run_times": {"this_property": ["Our DFT code, r²SCAN+rVV10 single point with Bader charges (18 atoms, 75 k-points, spin-polarised): 3.5 min on 16 vCPUs (Intel Xeon)."]}}